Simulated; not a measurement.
{"formula": "YRu2Zn20", "space_group": "Fd-3m", "property": "relaxed structure and formation energy", "method": {"name": "r²SCAN", "program": "dft", "known_error": "On alloys and other crystals with few anions or none in our tests, it missed measured formation enthalpies by 0.05 eV per atom and volumes by 1.5% on average. Its competing phases and elements may have used any of our builds. Put on one zero, their energies agreed within 0.13 meV per atom in nine of ten, but about one magnetic run in fifty ended in another state."}, "notes": ["A learned potential took the relaxation's first steps, and DFT finished it. No distortion of lower symmetry was looked for, except any that an order of spins or orbitals brings, so the crystal may be unstable against one.", "The hull is built from a list of measured and predicted phases of these elements, in the same method. Most of those were relaxed by a learned potential and then loosely by DFT, which in a few left the potential's cell as it was.", "In our tests the cohesive energies of 22 transition metals missed by 0.4 eV per atom on average, and a compound carries its elements' errors in proportion.", "The states at the Fermi level are averaged over about 0.1 eV.", "A label such as Zn1 counts that element's sites, in the structure's order.", "The formation energy is relative to hcp Y (ferromagnetic in r²SCAN, unlike the real metal; the moments lower that metal by about 40 meV per Y atom), hcp Ru and hcp Zn.", "Our list of phases has no other structure of this formula, so none was compared."], "values": {"formation_energy_eV_per_atom": -0.204, "energy_above_hull_meV_per_atom": 8, "cohesive_energy_eV_per_atom": 2.21, "band_gap_eV": 0.0, "states_at_fermi_level_per_eV_per_atom": 0.3, "unenhanced_sommerfeld_coefficient_mJ_per_K2_per_mol_of_atoms": 0.71, "density_g_per_cm3": 7.64, "volume_Å3_per_atom": 15.12, "magnetic_order": "none", "dimensions_of_bonding": 3, "is_polar": false, "nearest_neighbours_Å": {"Ru–Zn": 2.49, "Zn–Zn": 2.62, "Y–Zn": 3.04}, "neighbours": {"Y": "16 Zn (4 at 3.04 and 12 at 3.11 Å)", "Ru": "12 Zn (6 at 2.49 and 6 at 2.72 Å) [icosahedron]", "Zn1": "12 Zn at 3.00 Å and 2 Y at 3.04 Å", "Zn2": "2 Ru at 2.49 Å and 10 Zn (2 at 2.64, 4 at 2.72 and 4 at 2.76 Å)", "Zn3": "10 Zn at 2.62 to 3.00 Å, 1 Ru at 2.72 Å and 1 Y at 3.11 Å"}, "lowest_mixture_of_other_formulas": [{"formula": "RuZn6", "space_group": "Fm-3m", "share_of_atoms": 0.558, "formation_energy_eV_per_atom": -0.162, "structure_is_from": "OQMD"}, {"formula": "Y2Zn17", "space_group": "R-3m", "share_of_atoms": 0.413, "formation_energy_eV_per_atom": -0.283, "structure_is_from": "the Materials Project"}, {"formula": "RuZn3", "space_group": "I4/mmm", "share_of_atoms": 0.029, "formation_energy_eV_per_atom": -0.175, "structure_is_from": "the Materials Project"}], "energy_above_that_mixture_meV_per_atom": 8}, "measured": ["The measured Sommerfeld coefficient is 34 mJ/K² per mole of formula units, at a low temperature, by heat capacity, on a single crystal (Jia et al., arXiv:0712.2855, 2007).", "Measured: Sommerfeld coefficient 1.48 mJ/(K² mol of atoms) (at a low temperature, by heat capacity, on a single crystal)."], "structure": {"origin_choice": 2, "cell": {"a": 14.063}, "sites": [["Y", "8a", 0.125, 0.125, 0.125], ["Ru", "16d", 0.5, 0.5, 0.5], ["Zn", "16c", 0, 0, 0], ["Zn", "48f", 0.4882, 0.125, 0.125], ["Zn", "96g", 0.0592, 0.0592, 0.3253]], "relaxed_in": "r²SCAN", "before_relaxation": {"source": "a calculated one from the Materials Project", "space_group": "Fd-3m", "origin_choice": 2, "cell": {"a": 14.282}, "sites": [["Y", "8a", 0.125, 0.125, 0.125], ["Ru", "16d", 0.5, 0.5, 0.5], ["Zn", "16c", 0, 0, 0], ["Zn", "48f", 0.4886, 0.125, 0.125], ["Zn", "96g", 0.0591, 0.0591, 0.3254]]}}, "notes_on_the_results": {"notes": ["The relaxed crystal is itself among the listed phases, one from the Materials Project, and the Materials Project or the COD lists a sample in its space group.", "No lower state came from starting with parallel or opposed spins."]}, "run_times": {"relaxation_and_ground_state": ["The learned potential PET-MAD, first guess at the structure, which DFT may not use (46 atoms): 13 s on 4 vCPUs (Intel Xeon).", "r²SCAN single point (46 atoms, 16 k-points, spin-polarised): 29 s on 4 vCPUs (AMD EPYC).", "r²SCAN single point, 7 runs: from 11 s (46 atoms, 4×4×4 k-mesh, light settings) to 2.1 min (92 atoms, 32 k-points, spin-polarised, light settings) on 16 vCPUs, summing to 4.4 min.", "r²SCAN relaxation (46 atoms, 4×4×4 k-mesh, 4 steps): 21 s on 16 vCPUs (AMD EPYC).", "r²SCAN single point with band energies (46 atoms, 4×4×4 k-mesh, bands at 32 k-points): 34 s on 16 vCPUs (AMD EPYC).", "Together these used 88 vCPU-minutes."]}}